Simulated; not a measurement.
{"formula": "Rb4Mn3SnCl12", "space_group": "Im-3m", "property": "relaxed structure and formation energy", "method": {"name": "r²SCAN+U+rVV10 (U = 1.7 eV on Mn)", "program": "dft", "known_error": "On oxides and halides with a U in our tests, it missed measured formation enthalpies by 0.03 eV per atom and volumes by 2% on average. Its competing phases and elements may have used any of our builds. Put on one zero, their energies agreed within 0.13 meV per atom in nine of ten, but about one magnetic run in fifty ended in another state."}, "notes": ["A learned potential took the relaxation's first steps, and DFT finished it. No distortion of lower symmetry was looked for, except any that an order of spins or orbitals brings, so the crystal may be unstable against one.", "The values with spin–orbit coupling rest on a further run, with no atom moved and the spins started along c. All the others leave it out.", "The hull is built from a list of measured and predicted phases of these elements, in the same method. Most of those were relaxed by a learned potential and then loosely by DFT, which in a few left the potential's cell as it was.", "The energies of the metals with a U, and of O₂, F₂ and Cl₂, each have a shift that is fitted to measured formation enthalpies.", "A label such as Cl1 counts that element's sites, in the structure's order.", "The formation energy is relative to bcc Rb, Mn's fitted energy, grey Sn and Cl₂'s fitted energy.", "Our list of phases has no other structure of this formula, so none was compared.", "In our tests on five chlorides and bromides, the gap in r²SCAN with a U was up to 1.5 eV too narrow.", "With spin–orbit coupling a gap in r²SCAN+U+rVV10 is usually too narrow, so it needn't be nearer the real one than the gap without.", "r²SCAN+U+rVV10 can choose the wrong magnetic order, or give one to a crystal that really has none."], "caution": "Some of these results are doubtful; see the notes after them.", "values": {"formation_energy_eV_per_atom": -1.829, "energy_above_hull_meV_per_atom": 28, "band_gap_eV": 3.12, "density_g_per_cm3": 3.19, "volume_Å3_per_atom": 27.37, "magnetic_order": "antiferromagnetic", "kind_of_order_is_decided_in_this_method": true, "net_moment_μB_per_formula_unit": 0.0, "formation_energy_with_spin_orbit_eV_per_atom": -1.827, "band_gap_with_spin_orbit_eV": 2.98, "dimensions_of_bonding": 3, "is_polar": false, "nearest_neighbours_Å": {"Mn–Cl": 2.44, "Sn–Cl": 2.72, "Rb–Cl": 3.64}, "neighbours": {"Rb": "12 Cl (6 at 3.64 and 6 at 3.65 Å) [RbCl₁₂ cuboctahedron]", "Mn": "6 Cl (2 at 2.44 and 4 at 2.58 Å) [MnCl₆ octahedron]", "Sn": "6 Cl at 2.72 Å [SnCl₆ octahedron]", "Cl1": "2 Mn at 2.58 Å (180° apart) and 4 Rb at 3.64 Å", "Cl2": "1 Mn at 2.44 Å, 1 Sn at 2.72 Å (Mn–Cl–Sn 180°) and 4 Rb at 3.65 Å"}, "lowest_mixture_of_other_formulas": [{"formula": "Rb4Mn3Cl10", "space_group": "I4/mmm", "share_of_atoms": 0.425, "formation_energy_eV_per_atom": -1.975, "structure_is_from": "Alexandria"}, {"formula": "RbMnCl3", "space_group": "P6_3/mmc", "share_of_atoms": 0.375, "formation_energy_eV_per_atom": -1.933, "structure_is_from": "the Materials Project"}, {"formula": "RbSn2Cl5", "space_group": "I4/mcm", "share_of_atoms": 0.2, "formation_energy_eV_per_atom": -1.46, "structure_is_by_analogy": true}], "energy_above_that_mixture_meV_per_atom": 28}, "structure": {"cell": {"a": 10.307}, "sites": [["Rb", "8c", 0.25, 0.25, 0.25], ["Mn", "6b", 0, 0.5, 0.5], ["Sn", "2a", 0, 0, 0], ["Cl", "12d", 0.25, 0, 0.5], ["Cl", "12e", 0.2634, 0, 0]], "relaxed_in": "r²SCAN+U+rVV10 (U = 1.7 eV on Mn)", "before_relaxation": {"source": "a calculated one from the Alexandria database", "space_group": "Im-3m", "cell": {"a": 10.44}, "sites": [["Rb", "8c", 0.25, 0.25, 0.25], ["Mn", "6b", 0, 0.5, 0.5], ["Sn", "2a", 0, 0, 0], ["Cl", "12d", 0.25, 0, 0.5], ["Cl", "12e", 0.2652, 0, 0]]}}, "notes_on_the_results": {"notes": ["Through its 6 Cl, Mn shares corners with 4 Mn (Mn–Cl–Mn 180°) and 2 Sn. Through its 6 Cl, Sn shares corners with 6 Mn. That count leaves out Rb.", "Occupations of the d shells' natural orbitals, out of 1 for each spin, with U = 1.7 eV on Mn: Mn, majority 1.00 × 3, 0.99 × 2 and minority 0.11, 0.09, 0.03 × 2, 0.02.", "Whether the band gap is direct is left open, since the calculated cell, of 40 atoms, is nearly 8 copies of a smaller one, whose bands it folds together.", "Its band edges weren't searched for again with spin–orbit coupling, so its gap with that may be too wide."]}, "run_times": {"relaxation_and_ground_state": ["The learned potential PET-OMat, first guess at the structure, which DFT may not use (20 atoms): 8 s on 4 vCPUs (AMD EPYC).", "r²SCAN+U+rVV10 single point, 4 runs (20 atoms, spin-polarised): from 18 s to 22 s (both of those: 3×3×3 k-mesh, light settings) on 4 vCPUs (Intel Xeon), summing to 80 s.", "r²SCAN+U+rVV10 single point, 5 runs (spin-polarised): from 5 s (40 atoms, 2×2×2 k-mesh, light settings) to 22 s (40 atoms, 54 k-points) on 16 vCPUs, summing to 75 s.", "r²SCAN+U+rVV10 relaxation (20 atoms, 3×3×3 k-mesh, spin-polarised, 5 steps): 7 s on 16 vCPUs (AMD EPYC).", "r²SCAN+U+rVV10 single point with band energies, 3 runs (40 atoms, spin-polarised): from 20 s (54 k-points, bands at 16 k-points) to 40 s (54 k-points, bands at 13 k-points) on 16 vCPUs, summing to 94 s.", "r²SCAN+U+rVV10+SOC single point with band energies (40 atoms, 2×2×2 k-mesh, bands at 9 k-points): 98 s on 16 vCPUs (Intel Xeon).", "Together these used 79 vCPU-minutes."]}}